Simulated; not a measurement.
{"formula": "V3W", "space_group": "P4/mmm", "property": "optical response and colour of a metal", "method": {"name": "r²SCAN", "program": "dft", "known_error": "In our tests on 21 metals, its reflectance near 633 nm missed the measured one by 4 percentage points in the median, but by 19 to 28 in copper, TiN and AuAl₂, and in an earlier test by 38 in VN."}, "notes": ["The spectrum is that of independent particles, without local fields or spin–orbit coupling. The free electrons' damping isn't calculated, but taken as 0.1 eV. The transitions between bands are smeared by 0.1 eV, and their lifetimes, which would smooth peaks and dips, are left out.", "A reflectance is a flat surface's at normal incidence, and the colour is that of its mirror reflection in daylight. They and ε are means over polarisations. The film is free-standing and has that mean ε, and the sunlight is AM1.5G. The sphere is far smaller than the wavelength, and a value for a range is a mean over photon energy. The dip is the lowest clear local minimum from 390 to 750 nm, and its place is only rough.", "These are the figures of the magnetic order that is given, and can change much with that order. The plasma energy and colour can be far off if the moments are false.", "The lowest plasmon is taken as the first energy at which ε₁ rises through zero with an ε₂ under 2, or under 5 if that zero is sharp. The strongest peak of energy loss can lie far higher. Over 8 eV ε₁ often grazes zero, so the plasmon can be many eV wide, and another zero could have counted. Its energy hasn't been tested against measurement.", "The remaining notes are on the crystal's structure and ground state.", "r²SCAN can give a metal moments that are too large, or that the real one lacks, and can choose the wrong order."], "structure": {"cell": {"a": 4.291, "c": 3.035}, "sites": [["V", "1a", 0, 0, 0], ["V", "2e", 0, 0.5, 0.5], ["W", "1c", 0.5, 0.5, 0]], "relaxed_in": "r²SCAN", "starting_structure": "a calculated one from the Alexandria database"}, "values": {"unscreened_plasma_energy_of_free_electrons_eV": 5.86, "least_unscreened_plasma_energy_over_polarisations_eV": 5.43, "polarisation_of_plasmon_and_onset": "along c", "lowest_plasmon_eV": 11.74, "interband_onset_eV": null, "reflectance_percent": {"450 nm": 52, "550 nm": 54, "633 nm": 55, "650 nm": 56}, "permittivity_at_633_nm": {"ε1": 0.93, "ε2": 23}, "dip_in_reflectance": {"wavelength_nm": 420, "reflectance_percent": 50}, "interband_ε2": {"0.5 eV": 108, "0.75 eV": 35, "1 eV": 20, "1.25 eV": 19, "1.5 eV": 21, "2 eV": 22, "3 eV": 20, "5 eV": 15}, "colour_CIELAB": {"L*": 79, "a*": -1, "b*": 2, "C*": 2}, "sunlight_absorbed_by_an_opaque_piece_percent": 36, "daylight_through_a_10_nm_film_percent": 19, "width_of_hyperbolic_range_eV": 0.0, "absorption_of_a_small_sphere_in_water_um2_per_um3": {"400 to 700 nm": 11, "700 to 1350 nm": 5.2}, "mean_interband_ε2_from_800_to_2500_nm": 32}, "ground_state": {"method": "r²SCAN", "program": "dft", "energy_above_hull_meV_per_atom": 7, "magnetic_order": "antiferromagnetic"}, "notes_on_the_results": {"notes": ["The free electrons' plasma energy is 5.86 eV (5.5 across c and 6.6 along c). The plasmon is given for light polarised along c, where the crystal conducts best. That polarisation's ε₁ first rises through zero at 1.96 eV, but with an ε₂ of 22 that is too damped to count as a plasmon. The lowest zero that is sharp, or has little loss, is the plasmon at 11.74 eV.", "Up to 8 eV, the mean ε₂ of the transitions between bands has a local peak of 26 at 3.7 eV. For light polarised along c, the ε₂ of the transitions between bands is already over 1 at 0.3 eV, the lowest energy that is looked at, so no onset is given. A clear window, in which it stays under 1 just above the plasmon, is looked for only where the plasmon lies under 5 eV.", "The absorption of a small sphere of it in water has no strong, clear peak between 0.5 and 5 eV, but rises to 24 μm² per μm³ by 5 eV. The sphere's plasmon needs ε₁ near −3.5 and a small ε₂.", "From 1.63 eV to 1.95 eV, ε₁ is negative for one polarisation and positive for another, and that is the widest of several such stretches. But to count as hyperbolic it has to be larger in size than ε₂ in both, and no such range is 0.05 eV wide. Within that stretch it comes nearest at 1.85 eV, where ε is 0.82 + 24i across c and −0.90 + 24i along c.", "The remaining notes are on the crystal's structure and ground state.", "Another structure of this formula, one built by analogy with a form of V₃Mo, in space group Fm-3m, lies 6 meV per atom below the crystal."]}, "run_times": {"this_property": ["r²SCAN single point with independent-particle optics (8 atoms, 2,016 k-points, 504-point k-mesh for the optics, 132 bands, k·p interpolation between the k-points, spin-polarised): 2.7 min on 16 vCPUs (Intel Xeon)."]}}